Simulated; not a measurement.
{"material": "amorphous SiO₂/largely crystalline HfO₂ with an oxide layer of 50% Gd and 50% Ti", "family": "dipole layers between amorphous silica and largely crystalline hafnia", "design": {"dopant": "Gd", "codopant": "Ti", "share": 50}, "added_cations_1e14_per_cm2": {"Gd": 3.63, "Ti": 3.63}, "method": "Learned potentials made this structure. NEP89 quenched the two films, and PET-MAD relaxed them, and then, with every mass set to 25 u, melted the middle of the stack at 5000 K, held it at 3200 K for 4.5 ps, cooled it to 1400 K in 9 ps and then to 100 K, and relaxed it. r²SCAN in VASP at 420 eV (PAW, Γ point, dipole correction) then relaxed it for up to 12 steps, towards 0.12 eV/Å. Atoms tagged 0 stayed where the potentials put them, and those tagged 2 moved as one body. A threshold shift is the vacuum step of a blank, which is the same stack with a layer of HfO₂, less this stack's. The learned potential is poor for open 4f shells, so it melted Y in place of Gd, and only the DFT relaxation tells the two apart. There Gd is trivalent, with its 4f electrons held in the core, so their levels are left out of the gap. Our DFT code has no PAW file of Eu, Gd or Yb with 4f in the core, so VASP calculated these cells. The undoped ones are our DFT code's.", "check_against_measurements": "This method missed its check: for six elements, differences between mean shifts were 0.32 V off, where 0.25 was allowed and predicting no change gives 0.44. That supports a large change's direction, and not its size. The other quantities are unchecked. Measured with Gd alone, in other stacks: about −0.35 V from a cap of unknown dose, though +0.11 V without the gate's silicon overlayer (Caraveo-Frescas et al., Applied Physics Letters, 2012). Measured with Ti alone, in other stacks: about +0.25 V for 1 nm of its oxide (Maeng et al., Applied Physics Letters 96, 082905, 2010).", "limits": "There is no silicon channel, gate metal or fixed charge, and the layer was put at the interface by hand. The potentials have no explicit long-range electrostatics. PET-MAD's energies favour large dipoles more than r²SCAN's do, so it probably exaggerates differences between layers. The slab's free faces can set its gap. The melt's height is fixed by an assumed volume for each oxide, which the added thickness mostly repeats.", "note": "This is one small glass. Its step scatters from glass to glass by 0.6 to 1.2 V, depending on the layer, so only the mean of many is a prediction. A state's shares are of its weight inside VASP's PAW spheres, and another division would give other shares.", "zero_of_the_shifts": "The blank only adds HfO₂ to HfO₂, which should shift nothing, yet its vacuum step lies 0.26 ± 0.05 V from that of the stack with no layer, for an unknown cause. So the zero of these shifts is unsure by about that much, and those from the blank were mostly more negative than the measured ones.", "threshold_shift_of_all_cells_V": {"mean": -0.309, "standard_error": 0.072, "cells": 126, "mean_from_the_stack_with_no_layer": -0.04}, "r2SCAN": {"vacuum_step_hafnia_less_silica_eV": -2.416, "slab_gap_eV": 3.232, "highest_filled_state_shares": {"O": 0.95, "Si": 0.01, "Hf": 0.0, "Ti": 0.01, "Gd": 0.04}, "lowest_empty_state_shares": {"O": 0.07, "Si": 0.0, "Hf": 0.08, "Ti": 0.83, "Gd": 0.01}, "threshold_shift_V": 0.555, "largest_force_left_eV_per_angstrom": 0.088, "dopants": {"Gd": {"effective_coordination_number": 5.31, "oxygen_bond_angstrom": 2.292, "share_of_its_oxygens_on_Si": 0.35, "share_of_its_oxygens_on_Hf": 0.55}, "Ti": {"effective_coordination_number": 4.41, "oxygen_bond_angstrom": 1.886, "share_of_its_oxygens_on_Si": 0.29, "share_of_its_oxygens_on_Hf": 0.53}}, "Si_O_Si_bridges": 43, "oxygens_on_one_Si": 11, "O_O_bonds": 0}, "structure_from_the_learned_potentials": {"cell_angstrom": [10.5, 10.5, 29.0], "elements": "O O O O Si O Si O O O O O Si O O Si Si Si O Si Si O O O Si O Si O O Si O O O Si O O O O O Si Si O O Si O O O O O Si Si O O O O O O Si Si O Si O O O Si Si O O Si O O Si O Hf Hf O O O O O O O O O O O O Hf O O Hf Hf O O O Hf Hf O O Hf O Hf Hf O Hf Hf Hf Hf O O Hf O Hf O O O O O O O O O O Hf O O O O Hf Hf Hf Hf O O O O Hf O Hf O O Hf O O O Ti Ti Gd O O Ti O O Gd O Gd O O O O Ti Gd O O O O", "tags": "0100111100100001010001101111000100100000111011001000101111110001101011012121122222111221122212221112111211211122221211112111212221121222222121111111111111111111111111", "positions_angstrom": [[7.958, 3.794, 7.584], [6.218, 8.584, 9.966], [5.118, 6.359, 5.284], [9.864, 5.05, 6.033], [2.894, 9.752, 9.433], [0.768, 2.843, 9.695], [3.455, 4.209, 11.077], [4.193, 0.087, 15.577], [9.252, 0.925, 7.735], [0.346, 1.408, 5.602], [4.993, 3.934, 11.471], [6.62, 9.999, 7.598], [1.799, 3.466, 8.546], [5.679, 4.941, 7.373], [5.818, 0.955, 5.425], [2.724, 9.286, 12.292], [1.825, 1.175, 6.28], [6.873, 7.519, 11.025], [1.164, 7.209, 6.491], [4.845, 2.131, 5.976], [5.746, 4.946, 5.74], [6.631, 3.594, 9.644], [8.874, 0.134, 12.111], [1.703, 10.051, 6.285], [0.955, 1.379, 10.382], [5.635, 6.832, 11.827], [8.792, 4.274, 13.2], [7.476, 4.412, 12.206], [5.318, 7.782, 7.613], [0.31, 5.913, 7.065], [3.46, 8.271, 5.939], [2.637, 3.153, 11.963], [8.858, 8.914, 8.764], [5.643, 9.071, 8.547], [3.007, 8.886, 10.762], [2.117, 8.838, 8.364], [7.311, 4.863, 5.275], [4.976, 3.59, 5.224], [1.847, 2.175, 7.568], [2.095, 8.552, 6.765], [9.204, 7.423, 9.36], [1.123, 9.274, 12.506], [7.689, 0.507, 9.86], [9.296, 1.217, 6.106], [7.955, 7.976, 12.184], [3.088, 3.952, 9.471], [4.357, 10.012, 8.865], [9.771, 6.56, 8.09], [10.157, 7.768, 10.635], [6.4, 3.652, 8.057], [5.002, 7.804, 6.013], [8.697, 2.614, 5.53], [2.464, 7.535, 16.084], [8.28, 0.032, 5.556], [10.3, 0.284, 9.978], [6.281, 10.107, 12.163], [3.243, 5.768, 11.543], [8.994, 0.01, 9.029], [7.39, 0.504, 11.456], [3.564, 8.11, 13.038], [6.719, 10.214, 5.96], [3.318, 1.574, 5.702], [5.481, 2.404, 7.486], [1.131, 1.331, 11.995], [2.621, 1.86, 12.999], [8.514, 4.124, 6.087], [2.299, 0.705, 9.753], [6.064, 8.851, 5.336], [6.516, 3.519, 11.256], [7.851, 6.7, 9.958], [1.253, 4.799, 7.797], [4.183, 6.64, 12.578], [6.215, 2.435, 21.953], [8.858, 9.575, 19.62], [7.68, 2.433, 23.346], [1.861, 9.872, 17.094], [10.104, 4.272, 20.147], [0.962, 5.935, 21.956], [0.963, 9.44, 21.953], [0.965, 2.438, 21.962], [8.938, 9.448, 21.755], [3.726, 7.689, 23.712], [7.634, 0.896, 19.671], [7.226, 6.185, 18.085], [9.545, 7.651, 19.965], [6.532, 4.181, 23.775], [3.689, 9.45, 21.756], [0.474, 0.762, 17.695], [4.809, 4.131, 19.987], [3.725, 4.187, 23.722], [5.102, 7.684, 22.246], [7.685, 5.932, 23.344], [7.528, 4.066, 19.64], [1.288, 7.688, 23.765], [8.941, 2.436, 21.763], [5.096, 0.686, 22.245], [5.88, 4.174, 18.059], [4.837, 7.402, 20.046], [7.284, 6.577, 14.995], [10.346, 0.688, 22.247], [4.813, 0.863, 20.146], [8.342, 5.497, 16.269], [3.399, 5.861, 19.72], [6.538, 7.683, 23.771], [5.689, 7.674, 18.244], [5.992, 0.43, 18.527], [7.685, 9.437, 23.342], [3.596, 2.417, 19.625], [10.204, 0.72, 19.931], [9.916, 9.521, 17.941], [2.435, 5.935, 23.342], [6.212, 9.435, 21.956], [2.433, 2.437, 23.35], [8.972, 4.187, 23.719], [1.758, 6.354, 18.714], [1.281, 0.685, 23.774], [9.695, 6.883, 15.703], [8.568, 4.012, 14.857], [9.847, 5.526, 17.885], [4.944, 2.308, 18.063], [8.972, 0.685, 23.72], [7.081, 9.059, 18.773], [7.594, 1.469, 14.435], [8.765, 5.758, 19.612], [6.529, 0.686, 23.771], [2.181, 2.01, 18.109], [3.723, 0.688, 23.718], [1.284, 4.189, 23.777], [10.35, 7.688, 22.243], [8.847, 2.53, 19.693], [3.812, 5.963, 15.922], [10.349, 4.185, 22.251], [4.581, 9.485, 18.067], [8.939, 5.938, 21.759], [8.977, 7.689, 23.712], [3.692, 5.933, 21.759], [2.434, 9.44, 23.34], [3.69, 2.44, 21.764], [5.097, 4.182, 22.25], [4.071, 2.318, 13.86], [6.213, 5.931, 21.96], [1.035, 4.272, 18.23], [4.546, 5.845, 18.048], [9.88, 1.262, 16.03], [7.553, 3.654, 17.068], [9.847, 8.969, 12.041], [8.651, 7.231, 13.973], [3.359, 2.528, 15.931], [2.222, 4.498, 16.605], [9.622, 8.784, 13.855], [3.551, 9.206, 16.502], [10.123, 2.695, 18.13], [9.693, 3.062, 12.751], [0.606, 7.684, 17.192], [7.1, 1.012, 16.988], [10.127, 1.254, 13.69], [4.21, 5.878, 14.011], [4.93, 7.696, 16.354], [2.314, 4.065, 19.771], [9.405, 5.788, 13.181], [8.141, 2.091, 15.975], [5.509, 0.722, 13.795], [3.316, 0.274, 12.713], [6.782, 1.998, 11.783], [1.706, 1.886, 14.387], [4.904, 4.192, 16.243]]}, "structure_after_r2SCAN": {"cell_angstrom": [10.5, 10.5, 29.0], "elements": "O O O O Si O Si O O O O O Si O O Si Si Si O Si Si O O O Si O Si O O Si O O O Si O O O O O Si Si O O Si O O O O O Si Si O O O O O O Si Si O Si O O O Si Si O O Si O O Si O Hf Hf O O O O O O O O O O O O Hf O O Hf Hf O O O Hf Hf O O Hf O Hf Hf O Hf Hf Hf Hf O O Hf O Hf O O O O O O O O O O Hf O O O O Hf Hf Hf Hf O O O O Hf O Hf O O Hf O O O Ti Ti Gd O O Ti O O Gd O Gd O O O O Ti Gd O O O O", "tags": "0100111100100001010001101111000100100000111011001000101111110001101011012121122222111221122212221112111211211122221211112111212221121222222121111111111111111111111111", "positions_angstrom": [[7.958, 3.794, 7.584], [6.186, 8.573, 9.969], [5.118, 6.359, 5.284], [9.864, 5.05, 6.033], [2.886, 9.758, 9.423], [0.743, 2.843, 9.675], [3.374, 4.171, 11.074], [3.716, -0.084, 15.518], [9.252, 0.925, 7.735], [0.346, 1.408, 5.602], [4.899, 3.879, 11.486], [6.62, 9.999, 7.598], [1.799, 3.466, 8.546], [5.679, 4.941, 7.373], [5.818, 0.955, 5.425], [2.602, 9.237, 12.27], [1.825, 1.175, 6.28], [6.779, 7.442, 10.976], [1.164, 7.209, 6.491], [4.845, 2.131, 5.976], [5.746, 4.946, 5.74], [6.576, 3.61, 9.644], [8.755, 0.001, 12.085], [1.703, 10.051, 6.285], [0.914, 1.369, 10.338], [5.518, 6.777, 11.773], [8.658, 4.185, 13.16], [7.343, 4.364, 12.202], [5.318, 7.782, 7.613], [0.31, 5.913, 7.065], [3.46, 8.271, 5.939], [2.538, 3.153, 11.988], [8.858, 8.914, 8.764], [5.643, 9.071, 8.547], [2.914, 8.867, 10.744], [2.117, 8.838, 8.364], [7.311, 4.863, 5.275], [4.976, 3.59, 5.224], [1.847, 2.175, 7.568], [2.095, 8.552, 6.765], [9.151, 7.402, 9.335], [1.01, 9.234, 12.55], [7.629, 0.462, 9.853], [9.296, 1.217, 6.106], [7.837, 7.889, 12.155], [3.084, 3.901, 9.469], [4.357, 10.012, 8.865], [9.771, 6.56, 8.09], [10.082, 7.694, 10.648], [6.4, 3.652, 8.057], [5.002, 7.804, 6.013], [8.697, 2.614, 5.53], [2.029, 7.352, 15.947], [8.28, 0.032, 5.556], [10.249, 0.293, 9.97], [6.159, 10.058, 12.164], [3.134, 5.746, 11.461], [8.952, 0.011, 9.021], [7.274, 0.445, 11.441], [3.465, 8.068, 13.011], [6.719, 10.214, 5.96], [3.318, 1.574, 5.702], [5.481, 2.404, 7.486], [1.058, 1.301, 11.952], [2.482, 1.799, 12.946], [8.514, 4.124, 6.087], [2.276, 0.706, 9.737], [6.064, 8.851, 5.336], [6.413, 3.46, 11.236], [7.782, 6.668, 9.899], [1.253, 4.799, 7.797], [4.06, 6.597, 12.517], [5.6, 2.256, 21.792], [8.308, 9.41, 19.464], [7.064, 2.253, 23.185], [1.375, 9.671, 17.012], [9.561, 4.1, 20.017], [0.347, 5.756, 21.795], [0.347, 9.26, 21.792], [0.35, 2.259, 21.802], [8.322, 9.269, 21.594], [3.111, 7.51, 23.551], [7.136, 0.785, 19.295], [6.711, 6.012, 17.968], [8.986, 7.485, 19.828], [5.917, 4.001, 23.614], [3.074, 9.27, 21.596], [0.022, 0.576, 17.631], [4.286, 3.981, 19.864], [3.109, 4.008, 23.562], [4.487, 7.504, 22.086], [7.069, 5.753, 23.184], [7.018, 3.892, 19.485], [0.672, 7.509, 23.604], [8.325, 2.257, 21.603], [4.481, 0.506, 22.084], [5.421, 4.054, 17.957], [4.28, 7.238, 19.927], [6.947, 6.422, 14.81], [9.731, 0.509, 22.087], [4.313, 0.683, 19.966], [7.874, 5.326, 16.138], [2.879, 5.674, 19.57], [5.922, 7.504, 23.61], [5.166, 7.52, 18.148], [5.459, 0.282, 18.275], [7.069, 9.258, 23.181], [3.104, 2.246, 19.487], [9.64, 0.555, 19.849], [9.411, 9.377, 17.847], [1.819, 5.756, 23.181], [5.596, 9.255, 21.796], [1.818, 2.257, 23.189], [8.357, 4.008, 23.558], [1.224, 6.171, 18.609], [0.665, 0.506, 23.613], [9.267, 6.692, 15.672], [8.361, 3.881, 14.806], [9.328, 5.315, 17.773], [4.476, 2.189, 17.938], [8.356, 0.505, 23.559], [6.552, 8.914, 18.616], [7.439, 1.418, 14.236], [8.243, 5.59, 19.457], [5.914, 0.506, 23.61], [1.722, 1.762, 18.046], [3.107, 0.509, 23.558], [0.668, 4.01, 23.616], [9.734, 7.509, 22.082], [8.353, 2.377, 19.535], [3.408, 5.821, 15.784], [9.733, 4.005, 22.09], [4.074, 9.293, 17.96], [8.324, 5.759, 21.598], [8.361, 7.51, 23.551], [3.076, 5.754, 21.598], [1.818, 9.261, 23.179], [3.074, 2.261, 21.604], [4.481, 4.002, 22.089], [3.918, 2.192, 13.868], [5.598, 5.752, 21.799], [0.538, 4.122, 18.078], [4.037, 5.701, 17.929], [9.49, 1.05, 15.967], [7.069, 3.46, 16.923], [9.741, 8.851, 12.062], [8.424, 7.1, 13.912], [3.037, 2.362, 15.89], [1.785, 4.317, 16.529], [9.485, 8.619, 13.888], [3.057, 9.01, 16.374], [9.66, 2.512, 18.01], [9.573, 3.0, 12.678], [0.159, 7.557, 17.1], [6.409, 0.796, 16.562], [9.96, 1.172, 13.64], [3.978, 5.799, 13.932], [4.504, 7.524, 16.244], [1.812, 3.886, 19.6], [9.288, 5.692, 13.165], [7.749, 1.915, 15.87], [5.315, 0.525, 13.883], [3.197, 0.218, 12.677], [6.697, 1.944, 11.716], [1.521, 1.813, 14.322], [4.523, 4.108, 16.137]]}, "run_times": ["melt and quench of 2 cells with the learned potential PET-MAD, 64 runs (166 atoms): 3,699 to 5,642 s each on 4 vCPUs (AMD EPYC).", "r²SCAN relaxation in VASP, 128 runs (166 atoms): 1,316 to 18,866 s each on 16 vCPUs (AMD EPYC, Intel Xeon).", "HSE06 single point in VASP, 4 runs (166 atoms): 1,279 to 2,992 s each on 16 vCPUs (AMD EPYC, Intel Xeon)."]}